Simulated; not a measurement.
{"material": "Mg₂Au on SiGe(001)", "family": "metallic compounds on silicon and germanium", "design": {"semiconductor": "SiGe", "face": "(001)", "contact": "Mg2Au"}, "name": "Mg₂Au on SiGe(001)", "semiconductor": "SiGe", "semiconductor_face": "(001)", "contact": "Mg2Au", "contact_structure": "relaxed from COD 1510233", "contact_space_group": "Pnma", "spin": "none, so any magnetic order is left out", "terminating_element": null, "segregated_element": null, "method": "Periodic cells of alternating semiconductor and contact, each with two interfaces and its own orientation of the contact, which takes the strain. The learned potential PET-MAD chose each cell's endings and arrangement. Our DFT code then relaxed all but the semiconductor's middle in r²SCAN (PAW, 480 eV). A barrier joins r²SCAN's Fermi level to the bulk's HSE06 band edges through the electrostatic potential in that middle, with spin–orbit coupling in the valence edge. It and the interface energy are means of the cell's two interfaces. The interface energy is against the bulk semiconductor and the strained contact, whose strain energy is the learned potential's, at the chemical potentials given, which are in the middle of any range that is left free, and against the pure element for any added atoms. That with no reservoir has each cell at the potentials that favour it least, of those that the two crystals allow. A relaxation has settled once its forces are under 0.12 eV/Å and the next step promises under 0.03 eV, or once they are under 0.35 eV/Å and two steps have gained under 0.03 eV.", "check_against_measurements": {"summary": "This method failed its comparison with measurements on such contacts. Against published barriers of 12 compound contacts on Si and Ge, half of them sputtered nitrides and most with one reading, it was 0.30 eV off (root mean square). The difference between two contacts was 0.36 eV off, which is worse than the 0.26 eV of predicting none, and had the right sign in only 7 of 18 pairs that differ by 0.2 eV or more. Three of the nitrides, including the worst miss, had an amorphous layer at the interface, which the calculation lacks, but it fails without them too. SiGe and interface energies are unchecked. So these values are this method's, and aren't known to be a real contact's.", "properties": {}}, "notes": ["every interface is clean and at 0 K; the search lets the outer 3 to 4 Å of each crystal mix, which for a reactive metal can take up most or all of the contact, as that may be only 11 Å thick", "the search is short and can miss the lowest arrangement, and the barriers have no image lowering or band bending", "the k-mesh is shifted to leave out the zone's centre, so states at a band's very edge aren't sampled; a negative barrier means that the Fermi level lies in the band, and its size is rough", "VASP supplied the band edges' small steps from the k-mesh to the true extrema, and the spin–orbit shift", "SiGe is an ordered crystal, which stands for the alloy with equal parts"], "caution": "Some of these results are doubtful; see the notes after them.", "electron_barrier_eV": 0.61, "hole_barrier_eV": 0.42, "hse06_band_gap_eV": 1.03, "interface_energy_J_per_m2": 0.67, "interface_energy_with_no_reservoir_J_per_m2": 0.73, "values_are": "means over the cells", "cells_without_a_result": 0, "barrier_standard_error_eV": 0.08, "barrier_standard_error_is": "from the 0.14 eV by which such a contact's cells usually scatter", "chemical_potentials_against_the_elements_eV": {"Si": 0.01, "Ge": 0.01, "Mg": -0.38, "Au": -0.78}, "cells": [{"contact_face": "(100)", "contact_strains_percent": [4.5, -1.8], "area_angstrom2": 76.9, "formula": "Au20Ge45Mg39Si40", "electron_barrier_eV": 0.63, "hole_barrier_eV": 0.4, "interface_energy_J_per_m2": 0.77, "k_mesh": [4, 4, 1], "largest_force_eV_per_angstrom": 0.051, "relaxation_settled": true, "thickest_mixed_layer_angstrom": 0.0, "contact_atoms": 59, "contact_atoms_over_3.6_angstrom_from_the_semiconductors": 39, "structure_from_the_learned_potential": {"lattice_angstrom": [[3.921, 7.841, 0.0], [-7.841, 3.921, 0.0], [-3.064, -1.537, 38.58]], "species": ["Mg", "Mg", "Mg", "Mg", "Mg", "Mg", "Au", "Mg", "Mg", "Au", "Au", "Au", "Mg", "Mg", "Ge", "Ge", "Ge", "Ge", "Ge", "Si", "Si", "Si", "Si", "Si", "Ge", "Ge", "Ge", "Ge", "Ge", "Si", "Si", "Si", "Si", "Si", "Ge", "Ge", "Ge", "Ge", "Ge", "Si", "Si", "Si", "Si", "Si", "Ge", "Ge", "Ge", "Ge", "Ge", "Si", "Si", "Si", "Si", "Si", "Ge", "Ge", "Ge", "Ge", "Ge", "Si", "Si", "Si", "Si", "Si", "Ge", "Ge", "Ge", "Ge", "Ge", "Si", "Si", "Si", "Si", "Si", "Ge", "Ge", "Ge", "Ge", "Ge", "Si", "Si", "Si", "Si", "Si", "Ge", "Ge", "Ge", "Ge", "Ge", "Si", "Si", "Si", "Si", "Si", "Ge", "Ge", "Ge", "Ge", "Ge", "Mg", "Mg", "Mg", "Mg", "Mg", "Au", "Au", "Au", "Au", "Mg", "Mg", "Mg", "Mg", "Mg", "Mg", "Mg", "Mg", "Au", "Au", "Au", "Au", "Mg", "Mg", "Mg", "Mg", "Mg", "Mg", "Mg", "Mg", "Au", "Au", "Au", "Au", "Mg", "Mg", "Mg", "Mg", "Mg", "Mg", "Mg", "Mg", "Au", "Au", "Au", "Au"], "cartesian_positions_angstrom": [[-4.111, 9.882, -14.957], [-0.191, 7.923, -14.744], [-6.388, 4.614, -13.991], [-2.857, 2.865, -13.949], [0.461, 5.07, -13.222], [-2.931, 6.607, -13.158], [-0.43, 2.292, -12.885], [-1.85, 9.73, -12.756], [2.34, 7.651, -12.52], [-4.448, 8.978, -12.453], [-4.31, 4.16, -12.066], [-0.337, 7.598, -12.063], [-5.85, 6.714, -11.913], [-1.748, 3.82, -11.116], [-0.015, 9.74, -10.603], [0.084, 5.697, -10.443], [-0.012, 1.287, -10.431], [-3.782, 6.093, -10.42], [-3.927, 10.342, -10.36], [-1.913, 9.862, -9.091], [-5.829, 5.835, -9.083], [-1.983, 1.877, -9.063], [1.978, 5.892, -9.014], [-1.86, 5.928, -9.014], [-5.881, 7.816, -7.671], [-1.951, 3.903, -7.661], [-1.973, 7.904, -7.651], [-5.831, 3.917, -7.622], [1.904, 7.817, -7.578], [-0.044, 7.853, -6.219], [-3.892, 3.917, -6.236], [-3.933, 7.835, -6.257], [0.006, 0.006, -6.257], [0.007, 3.916, -6.26], [-3.921, 1.96, -4.852], [-3.921, 5.881, -4.852], [-3.921, 9.802, -4.852], [0.0, 1.96, -4.852], [0.0, 5.881, -4.852], [1.96, 5.881, -3.465], [-1.96, 1.96, -3.465], [-1.96, 5.881, -3.465], [-1.96, 9.802, -3.465], [-5.881, 5.881, -3.465], [1.96, 7.841, -2.079], [-1.96, 3.921, -2.079], [-1.96, 7.841, -2.079], [-5.881, 3.921, -2.079], [1.96, 3.921, -2.079], [-3.921, 7.841, -0.693], [0.0, 0.0, -0.693], [0.0, 3.921, -0.693], [0.0, 7.841, -0.693], [-3.921, 3.921, -0.693], [-3.921, 9.802, 0.693], [0.0, 1.96, 0.693], [0.0, 5.881, 0.693], [-3.921, 1.96, 0.693], [-3.921, 5.881, 0.693], [-1.96, 5.881, 2.079], [-1.96, 9.802, 2.079], [-5.881, 5.881, 2.079], [1.96, 5.881, 2.079], [-1.96, 1.96, 2.079], [-1.96, 7.841, 3.465], [-5.881, 3.921, 3.465], [1.96, 3.921, 3.465], [1.96, 7.841, 3.465], [-1.96, 3.921, 3.465], [0.0, 3.921, 4.852], [0.0, 7.841, 4.852], [-3.921, 3.921, 4.852], [-3.921, 7.841, 4.852], [0.0, 0.0, 4.852], [0.002, 5.867, 6.255], [-3.925, 1.959, 6.234], [-3.923, 5.881, 6.232], [-3.932, 9.811, 6.249], [0.017, 1.962, 6.255], [-1.981, 5.844, 7.623], [-1.964, 1.914, 7.615], [-1.964, 9.868, 7.628], [-5.853, 5.922, 7.661], [1.959, 5.838, 7.672], [-1.983, 7.862, 8.914], [-1.994, 3.85, 8.998], [1.963, 7.804, 9.038], [-5.842, 3.991, 9.066], [-5.838, 7.834, 9.143], [-0.079, 7.857, 10.353], [-0.058, 3.853, 10.415], [-7.824, 3.95, 10.462], [-3.793, 7.874, 10.507], [-3.886, 3.885, 10.544], [-0.418, 5.856, 11.658], [-3.189, 5.907, 11.839], [-3.245, 9.867, 11.858], [-0.279, 1.976, 11.899], [-0.598, 9.684, 11.923], [1.929, 7.442, 12.612], [-2.344, 3.391, 13.15], [-5.937, 5.32, 13.165], [-4.79, 8.211, 13.71], [-0.857, 6.284, 14.215], [0.347, 8.87, 14.352], [-3.615, 10.658, 14.343], [-3.572, 5.778, 14.434], [0.485, 3.913, 14.681], [-0.777, 1.392, 14.853], [-4.842, 3.329, 15.091], [1.77, 6.437, 15.637], [-2.389, 8.402, 15.612], [-5.701, 6.268, 16.18], [-1.942, 4.191, 16.153], [-3.259, 11.305, 17.026], [0.675, 9.332, 17.016], [-4.489, 8.827, 17.404], [-0.576, 6.856, 17.174], [-4.502, 3.882, 17.76], [-0.56, 1.969, 17.511], [-3.236, 6.376, 17.861], [0.656, 4.448, 17.838], [-1.864, 9.106, 18.633], [2.035, 7.238, 18.652], [-6.235, 5.538, 19.211], [-2.15, 3.464, 19.214], [-4.775, 8.244, 20.059], [-0.849, 6.277, 19.885], [-3.544, 10.765, 20.19], [0.407, 8.756, 20.312], [-3.525, 5.818, 20.526], [0.381, 3.88, 20.599], [-4.77, 3.329, 20.731], [-0.851, 1.415, 21.051], [-2.155, 8.359, 21.63], [1.622, 6.499, 21.607], [-5.785, 6.17, 22.21], [-1.897, 4.288, 22.193], [-3.206, 11.295, 22.833], [0.697, 9.334, 23.021], [-4.477, 8.784, 23.119], [-0.561, 6.841, 23.413], [-4.49, 3.947, 23.381], [-0.539, 1.9, 23.854]]}, "structure_relaxed_in_r2scan": {"lattice_angstrom": [[3.921, 7.841, 0.0], [-7.841, 3.921, 0.0], [-3.026, -1.549, 38.54]], "species": ["Mg", "Mg", "Mg", "Mg", "Mg", "Mg", "Au", "Mg", "Mg", "Au", "Au", "Au", "Mg", "Mg", "Ge", "Ge", "Ge", "Ge", "Ge", "Si", "Si", "Si", "Si", "Si", "Ge", "Ge", "Ge", "Ge", "Ge", "Si", "Si", "Si", "Si", "Si", "Ge", "Ge", "Ge", "Ge", "Ge", "Si", "Si", "Si", "Si", "Si", "Ge", "Ge", "Ge", "Ge", "Ge", "Si", "Si", "Si", "Si", "Si", "Ge", "Ge", "Ge", "Ge", "Ge", "Si", "Si", "Si", "Si", "Si", "Ge", "Ge", "Ge", "Ge", "Ge", "Si", "Si", "Si", "Si", "Si", "Ge", "Ge", "Ge", "Ge", "Ge", "Si", "Si", "Si", "Si", "Si", "Ge", "Ge", "Ge", "Ge", "Ge", "Si", "Si", "Si", "Si", "Si", "Ge", "Ge", "Ge", "Ge", "Ge", "Mg", "Mg", "Mg", "Mg", "Mg", "Au", "Au", "Au", "Au", "Mg", "Mg", "Mg", "Mg", "Mg", "Mg", "Mg", "Mg", "Au", "Au", "Au", "Au", "Mg", "Mg", "Mg", "Mg", "Mg", "Mg", "Mg", "Mg", "Au", "Au", "Au", "Au", "Mg", "Mg", "Mg", "Mg", "Mg", "Mg", "Mg", "Mg", "Au", "Au", "Au", "Au"], "cartesian_positions_angstrom": [[-4.149, 9.897, -14.943], [-0.218, 7.937, -14.748], [-6.417, 4.616, -13.965], [-2.849, 2.935, -13.944], [0.443, 5.084, -13.201], [-2.944, 6.645, -13.11], [-0.458, 2.29, -12.86], [-1.871, 9.734, -12.751], [2.297, 7.657, -12.501], [-4.487, 8.994, -12.417], [-4.367, 4.143, -12.042], [-0.389, 7.601, -12.062], [-5.854, 6.703, -11.911], [-1.772, 3.824, -11.088], [0.008, 9.722, -10.598], [0.103, 5.702, -10.452], [0.001, 1.265, -10.404], [-3.769, 6.093, -10.425], [-3.922, 10.373, -10.335], [-1.907, 9.853, -9.089], [-5.815, 5.827, -9.062], [-1.975, 1.859, -9.047], [1.983, 5.899, -8.996], [-1.851, 5.912, -9.002], [-5.872, 7.814, -7.668], [-1.948, 3.895, -7.655], [-1.963, 7.894, -7.65], [-5.821, 3.909, -7.616], [1.908, 7.814, -7.564], [-0.038, 7.853, -6.213], [-3.887, 3.915, -6.228], [-3.924, 7.834, -6.256], [0.014, 0.003, -6.253], [0.016, 3.915, -6.259], [-3.921, 1.96, -4.852], [-3.921, 5.881, -4.852], [-3.921, 9.802, -4.852], [0.0, 1.96, -4.852], [0.0, 5.881, -4.852], [1.96, 5.881, -3.465], [-1.96, 1.96, -3.465], [-1.96, 5.881, -3.465], [-1.96, 9.802, -3.465], [-5.881, 5.881, -3.465], [1.96, 7.841, -2.079], [-1.96, 3.921, -2.079], [-1.96, 7.841, -2.079], [-5.881, 3.921, -2.079], [1.96, 3.921, -2.079], [-3.921, 7.841, -0.693], [0.0, 0.0, -0.693], [0.0, 3.921, -0.693], [0.0, 7.841, -0.693], [-3.921, 3.921, -0.693], [-3.921, 9.802, 0.693], [0.0, 1.96, 0.693], [0.0, 5.881, 0.693], [-3.921, 1.96, 0.693], [-3.921, 5.881, 0.693], [-1.96, 5.881, 2.079], [-1.96, 9.802, 2.079], [-5.881, 5.881, 2.079], [1.96, 5.881, 2.079], [-1.96, 1.96, 2.079], [-1.96, 7.841, 3.465], [-5.881, 3.921, 3.465], [1.96, 3.921, 3.465], [1.96, 7.841, 3.465], [-1.96, 3.921, 3.465], [0.0, 3.921, 4.852], [0.0, 7.841, 4.852], [-3.921, 3.921, 4.852], [-3.921, 7.841, 4.852], [0.0, 0.0, 4.852], [0.007, 5.867, 6.249], [-3.92, 1.96, 6.23], [-3.925, 5.883, 6.224], [-3.931, 9.813, 6.242], [0.023, 1.962, 6.249], [-1.979, 5.848, 7.605], [-1.956, 1.921, 7.605], [-1.962, 9.87, 7.614], [-5.849, 5.928, 7.653], [1.964, 5.848, 7.66], [-1.981, 7.865, 8.891], [-1.978, 3.863, 8.979], [1.974, 7.813, 9.02], [-5.846, 3.992, 9.055], [-5.834, 7.846, 9.124], [-0.078, 7.866, 10.316], [-0.048, 3.876, 10.392], [-7.826, 3.967, 10.444], [-3.78, 7.88, 10.477], [-3.874, 3.889, 10.496], [-0.447, 5.88, 11.633], [-3.166, 5.91, 11.807], [-3.235, 9.867, 11.834], [-0.285, 2.002, 11.881], [-0.6, 9.7, 11.864], [1.946, 7.469, 12.603], [-2.378, 3.36, 13.148], [-5.998, 5.284, 13.224], [-4.794, 8.204, 13.753], [-0.858, 6.29, 14.204], [0.355, 8.86, 14.354], [-3.606, 10.667, 14.318], [-3.595, 5.746, 14.407], [0.497, 3.935, 14.826], [-0.792, 1.404, 14.866], [-4.841, 3.32, 15.114], [1.778, 6.474, 15.645], [-2.369, 8.405, 15.617], [-5.639, 6.249, 16.22], [-1.976, 4.226, 16.172], [-3.282, 11.274, 17.008], [0.656, 9.293, 17.022], [-4.504, 8.781, 17.366], [-0.619, 6.803, 17.15], [-4.528, 3.846, 17.785], [-0.58, 1.931, 17.51], [-3.252, 6.349, 17.918], [0.647, 4.415, 17.815], [-1.874, 9.111, 18.622], [2.047, 7.234, 18.654], [-6.237, 5.525, 19.204], [-2.149, 3.473, 19.199], [-4.77, 8.274, 20.034], [-0.828, 6.299, 19.87], [-3.536, 10.786, 20.207], [0.416, 8.786, 20.298], [-3.501, 5.878, 20.601], [0.392, 3.901, 20.634], [-4.752, 3.356, 20.758], [-0.849, 1.443, 21.066], [-2.139, 8.339, 21.619], [1.609, 6.498, 21.601], [-5.784, 6.187, 22.208], [-1.884, 4.295, 22.202], [-3.214, 11.312, 22.838], [0.702, 9.323, 23.012], [-4.472, 8.794, 23.091], [-0.558, 6.836, 23.413], [-4.503, 3.94, 23.401], [-0.534, 1.9, 23.843]]}}, {"contact_face": "(010)", "contact_strains_percent": [-3.2, -6.6], "area_angstrom2": 92.2, "formula": "Au24Ge54Mg48Si54", "electron_barrier_eV": 0.63, "hole_barrier_eV": 0.41, "interface_energy_J_per_m2": 0.49, "k_mesh": [4, 2, 1], "largest_force_eV_per_angstrom": 0.033, "relaxation_settled": true, "thickest_mixed_layer_angstrom": 0.0, "contact_atoms": 72, "contact_atoms_over_3.6_angstrom_from_the_semiconductors": 48, "structure_from_the_learned_potential": {"lattice_angstrom": [[7.841, 0.0, 0.0], [0.0, 11.762, 0.0], [0.005, 1.933, 40.09]], "species": ["Mg", "Mg", "Mg", "Mg", "Mg", "Mg", "Au", "Au", "Au", "Mg", "Au", "Mg", "Mg", "Mg", "Mg", "Au", "Au", "Au", "Au", "Mg", "Mg", "Mg", "Mg", "Mg", "Si", "Si", "Si", "Si", "Si", "Si", "Ge", "Ge", "Ge", "Ge", "Ge", "Ge", "Si", "Si", "Si", "Si", "Si", "Si", "Ge", "Ge", "Ge", "Ge", "Ge", "Ge", "Si", "Si", "Si", "Si", "Si", "Si", "Ge", "Ge", "Ge", "Ge", "Ge", "Ge", "Si", "Si", "Si", "Si", "Si", "Si", "Ge", "Ge", "Ge", "Ge", "Ge", "Ge", "Si", "Si", "Si", "Si", "Si", "Si", "Ge", "Ge", "Ge", "Ge", "Ge", "Ge", "Si", "Si", "Si", "Si", "Si", "Si", "Ge", "Ge", "Ge", "Ge", "Ge", "Ge", "Si", "Si", "Si", "Si", "Si", "Si", "Ge", "Ge", "Ge", "Ge", "Ge", "Ge", "Si", "Si", "Si", "Si", "Si", "Si", "Ge", "Ge", "Ge", "Ge", "Ge", "Ge", "Si", "Si", "Si", "Si", "Si", "Si", "Ge", "Ge", "Ge", "Ge", "Ge", "Ge", "Mg", "Mg", "Mg", "Mg", "Mg", "Au", "Au", "Au", "Au", "Mg", "Mg", "Mg", "Au", "Au", "Au", "Au", "Mg", "Mg", "Mg", "Mg", "Mg", "Mg", "Mg", "Mg", "Mg", "Mg", "Au", "Au", "Au", "Au", "Mg", "Mg", "Mg", "Mg", "Mg", "Mg", "Au", "Au", "Au", "Au", "Mg", "Mg", "Mg", "Mg", "Mg", "Mg", "Mg", "Mg"], "cartesian_positions_angstrom": [[4.7, 9.196, -16.592], [7.057, 6.497, -16.594], [4.618, 3.544, -16.56], [7.147, 0.407, -16.561], [1.962, 1.974, -16.086], [1.805, 4.945, -15.869], [7.343, 3.367, -16.172], [4.421, 0.587, -16.174], [4.355, 6.297, -15.972], [1.958, 7.855, -16.006], [7.4, 9.416, -15.978], [2.116, 10.765, -15.866], [5.88, 7.854, -14.251], [5.642, 10.807, -14.186], [6.116, 4.901, -14.176], [3.533, 3.55, -14.048], [0.389, 0.401, -14.046], [3.465, 9.029, -13.997], [0.451, 6.681, -13.997], [5.882, 1.974, -14.173], [0.875, 3.204, -13.58], [3.047, 0.75, -13.58], [3.104, 6.25, -13.43], [0.806, 9.46, -13.433], [4.626, 7.958, -11.801], [7.14, 7.73, -11.805], [7.184, 0.039, -11.811], [4.58, 3.892, -11.808], [7.026, 3.914, -11.695], [4.736, 0.017, -11.698], [7.758, 9.781, -10.489], [4.009, 5.913, -10.486], [4.086, 9.847, -10.391], [7.678, 5.847, -10.388], [4.067, 1.973, -10.391], [7.698, 1.958, -10.392], [1.977, 9.805, -9.19], [1.946, 5.886, -9.188], [1.961, 1.962, -9.179], [5.937, 9.798, -8.902], [5.828, 5.899, -8.9], [5.883, 1.967, -8.848], [1.962, 7.845, -7.738], [1.959, 3.924, -7.736], [1.966, 11.761, -7.735], [5.881, 7.847, -7.539], [5.9, 11.752, -7.531], [5.863, 3.941, -7.531], [3.89, -0.005, -6.249], [3.871, 3.923, -6.239], [3.881, 7.846, -6.247], [0.05, 0.0, -6.239], [0.032, 3.929, -6.25], [0.04, 7.839, -6.247], [3.921, 1.96, -4.852], [3.921, 5.881, -4.852], [3.921, 9.802, -4.852], [0.0, 1.96, -4.852], [0.0, 5.881, -4.852], [0.0, 9.802, -4.852], [5.881, 9.802, -3.465], [5.881, 1.96, -3.465], [5.881, 5.881, -3.465], [1.96, 9.802, -3.465], [1.96, 1.96, -3.465], [1.96, 5.881, -3.465], [5.881, 0.0, -2.079], [5.881, 3.921, -2.079], [5.881, 7.841, -2.079], [1.96, 0.0, -2.079], [1.96, 3.921, -2.079], [1.96, 7.841, -2.079], [0.0, 7.841, -0.693], [0.0, 0.0, -0.693], [0.0, 3.921, -0.693], [3.921, 7.841, -0.693], [3.921, 0.0, -0.693], [3.921, 3.921, -0.693], [0.0, 9.802, 0.693], [0.0, 1.96, 0.693], [0.0, 5.881, 0.693], [3.921, 9.802, 0.693], [3.921, 1.96, 0.693], [3.921, 5.881, 0.693], [1.96, 5.881, 2.079], [1.96, 9.802, 2.079], [1.96, 1.96, 2.079], [5.881, 5.881, 2.079], [5.881, 9.802, 2.079], [5.881, 1.96, 2.079], [1.96, 7.841, 3.465], [1.96, 0.0, 3.465], [1.96, 3.921, 3.465], [5.881, 7.841, 3.465], [5.881, 0.0, 3.465], [5.881, 3.921, 3.465], [3.921, 3.921, 4.852], [3.921, 7.841, 4.852], [3.921, 0.0, 4.852], [7.841, 3.921, 4.852], [7.841, 7.841, 4.852], [7.841, 0.0, 4.852], [3.952, 5.885, 6.247], [3.954, 9.797, 6.246], [3.961, 1.959, 6.237], [7.801, 5.88, 6.237], [7.808, 9.804, 6.245], [7.81, 1.954, 6.245], [1.97, 1.945, 7.545], [1.947, 5.89, 7.546], [1.959, 9.799, 7.557], [5.88, 1.958, 7.721], [5.881, 5.873, 7.722], [5.88, 9.797, 7.723], [1.96, 3.916, 8.857], [1.993, 11.75, 8.906], [1.928, 7.845, 8.907], [5.88, 3.913, 9.17], [5.869, 7.832, 9.166], [5.892, 11.759, 9.165], [3.773, 3.922, 10.406], [0.144, 3.901, 10.404], [0.145, 0.033, 10.408], [3.774, 7.792, 10.411], [3.829, 11.734, 10.476], [0.09, 7.852, 10.477], [0.703, 1.957, 11.727], [3.214, 5.865, 11.73], [3.329, 1.982, 11.8], [0.584, 5.836, 11.801], [3.313, 9.701, 11.79], [0.6, 9.886, 11.79], [7.015, 8.177, 13.512], [4.738, 11.391, 13.519], [4.804, 5.142, 13.703], [6.957, 2.682, 13.702], [1.961, 3.902, 14.338], [4.312, 2.341, 14.178], [7.356, 10.976, 14.161], [7.449, 5.473, 14.185], [4.403, 8.583, 14.161], [1.721, 0.982, 14.245], [2.191, 6.822, 14.241], [1.962, 9.784, 14.238], [0.433, 8.237, 16.009], [3.482, 11.332, 16.022], [0.501, 2.5, 16.266], [3.423, 5.31, 16.264], [6.033, 0.931, 15.992], [5.734, 6.874, 16.003], [5.874, 9.783, 16.162], [5.882, 3.903, 16.205], [3.223, 2.311, 16.67], [0.703, 5.496, 16.673], [0.803, 11.112, 16.663], [3.112, 8.437, 16.66], [7.165, 8.216, 18.532], [7.048, 2.409, 18.64], [4.432, 8.318, 19.02], [4.377, 2.474, 19.115], [7.391, 5.338, 19.115], [7.34, 11.254, 19.029], [4.718, 5.391, 18.641], [4.611, 11.361, 18.536], [1.969, 9.784, 19.262], [1.961, 3.902, 19.018], [2.025, 6.838, 19.14], [1.902, 0.966, 19.133], [0.498, 8.314, 21.116], [0.458, 2.474, 21.074], [3.472, 5.334, 21.076], [3.434, 11.258, 21.116], [3.22, 8.236, 21.631], [3.129, 2.394, 21.551], [5.884, 3.902, 21.182], [5.884, 9.784, 20.891], [0.799, 5.409, 21.554], [0.713, 11.329, 21.632], [5.925, 6.842, 21.044], [5.847, 0.963, 21.055]]}, "structure_relaxed_in_r2scan": {"lattice_angstrom": [[7.841, 0.0, 0.0], [0.0, 11.762, 0.0], [0.002, 1.934, 40.114]], "species": ["Mg", "Mg", "Mg", "Mg", "Mg", "Mg", "Au", "Au", "Au", "Mg", "Au", "Mg", "Mg", "Mg", "Mg", "Au", "Au", "Au", "Au", "Mg", "Mg", "Mg", "Mg", "Mg", "Si", "Si", "Si", "Si", "Si", "Si", "Ge", "Ge", "Ge", "Ge", "Ge", "Ge", "Si", "Si", "Si", "Si", "Si", "Si", "Ge", "Ge", "Ge", "Ge", "Ge", "Ge", "Si", "Si", "Si", "Si", "Si", "Si", "Ge", "Ge", "Ge", "Ge", "Ge", "Ge", "Si", "Si", "Si", "Si", "Si", "Si", "Ge", "Ge", "Ge", "Ge", "Ge", "Ge", "Si", "Si", "Si", "Si", "Si", "Si", "Ge", "Ge", "Ge", "Ge", "Ge", "Ge", "Si", "Si", "Si", "Si", "Si", "Si", "Ge", "Ge", "Ge", "Ge", "Ge", "Ge", "Si", "Si", "Si", "Si", "Si", "Si", "Ge", "Ge", "Ge", "Ge", "Ge", "Ge", "Si", "Si", "Si", "Si", "Si", "Si", "Ge", "Ge", "Ge", "Ge", "Ge", "Ge", "Si", "Si", "Si", "Si", "Si", "Si", "Ge", "Ge", "Ge", "Ge", "Ge", "Ge", "Mg", "Mg", "Mg", "Mg", "Mg", "Au", "Au", "Au", "Au", "Mg", "Mg", "Mg", "Au", "Au", "Au", "Au", "Mg", "Mg", "Mg", "Mg", "Mg", "Mg", "Mg", "Mg", "Mg", "Mg", "Au", "Au", "Au", "Au", "Mg", "Mg", "Mg", "Mg", "Mg", "Mg", "Au", "Au", "Au", "Au", "Mg", "Mg", "Mg", "Mg", "Mg", "Mg", "Mg", "Mg"], "cartesian_positions_angstrom": [[4.693, 9.177, -16.613], [7.066, 6.518, -16.614], [4.553, 3.557, -16.586], [7.212, 0.386, -16.586], [1.962, 1.97, -16.023], [1.791, 4.958, -15.846], [7.302, 3.366, -16.236], [4.462, 0.576, -16.24], [4.361, 6.295, -15.997], [1.958, 7.851, -16.037], [7.398, 9.408, -16.0], [2.13, 10.744, -15.844], [5.88, 7.851, -14.249], [5.636, 10.814, -14.2], [6.122, 4.888, -14.194], [3.525, 3.542, -14.046], [0.396, 0.397, -14.046], [3.457, 9.031, -13.986], [0.46, 6.67, -13.986], [5.882, 1.97, -14.216], [0.854, 3.204, -13.579], [3.066, 0.74, -13.577], [3.108, 6.245, -13.432], [0.808, 9.454, -13.432], [4.631, 7.956, -11.787], [7.132, 7.728, -11.788], [7.196, 0.043, -11.794], [4.566, 3.882, -11.793], [7.013, 3.925, -11.686], [4.748, -0.002, -11.688], [7.745, 9.778, -10.481], [4.016, 5.907, -10.479], [4.07, 9.834, -10.386], [7.691, 5.851, -10.385], [4.063, 1.96, -10.39], [7.699, 1.963, -10.39], [1.968, 9.8, -9.166], [1.952, 5.886, -9.164], [1.961, 1.96, -9.156], [5.923, 9.794, -8.902], [5.839, 5.891, -8.9], [5.881, 1.961, -8.852], [1.96, 7.843, -7.727], [1.962, 3.923, -7.727], [1.958, 11.759, -7.726], [5.881, 7.843, -7.548], [5.896, 11.748, -7.542], [5.866, 3.936, -7.542], [3.892, -0.006, -6.247], [3.88, 3.922, -6.237], [3.887, 7.846, -6.244], [0.04, -0.0, -6.237], [0.029, 3.928, -6.247], [0.034, 7.837, -6.244], [3.921, 1.96, -4.852], [3.921, 5.881, -4.852], [3.921, 9.802, -4.852], [0.0, 1.96, -4.852], [0.0, 5.881, -4.852], [0.0, 9.802, -4.852], [5.881, 9.802, -3.465], [5.881, 1.96, -3.465], [5.881, 5.881, -3.465], [1.96, 9.802, -3.465], [1.96, 1.96, -3.465], [1.96, 5.881, -3.465], [5.881, 0.0, -2.079], [5.881, 3.921, -2.079], [5.881, 7.841, -2.079], [1.96, 0.0, -2.079], [1.96, 3.921, -2.079], [1.96, 7.841, -2.079], [0.0, 7.841, -0.693], [0.0, 0.0, -0.693], [0.0, 3.921, -0.693], [3.921, 7.841, -0.693], [3.921, 0.0, -0.693], [3.921, 3.921, -0.693], [0.0, 9.802, 0.693], [0.0, 1.96, 0.693], [0.0, 5.881, 0.693], [3.921, 9.802, 0.693], [3.921, 1.96, 0.693], [3.921, 5.881, 0.693], [1.96, 5.881, 2.079], [1.96, 9.802, 2.079], [1.96, 1.96, 2.079], [5.881, 5.881, 2.079], [5.881, 9.802, 2.079], [5.881, 1.96, 2.079], [1.96, 7.841, 3.465], [1.96, 0.0, 3.465], [1.96, 3.921, 3.465], [5.881, 7.841, 3.465], [5.881, 0.0, 3.465], [5.881, 3.921, 3.465], [3.921, 3.921, 4.852], [3.921, 7.841, 4.852], [3.921, 0.0, 4.852], [7.841, 3.921, 4.852], [7.841, 7.841, 4.852], [7.841, 0.0, 4.852], [3.952, 5.886, 6.245], [3.954, 9.797, 6.243], [3.96, 1.96, 6.235], [7.8, 5.881, 6.235], [7.805, 9.804, 6.242], [7.808, 1.954, 6.245], [1.971, 1.947, 7.54], [1.946, 5.89, 7.541], [1.959, 9.799, 7.55], [5.877, 1.959, 7.718], [5.883, 5.876, 7.718], [5.88, 9.799, 7.718], [1.958, 3.918, 8.856], [1.992, 11.754, 8.9], [1.924, 7.844, 8.902], [5.879, 3.917, 9.157], [5.871, 7.838, 9.152], [5.885, 11.759, 9.152], [3.774, 3.932, 10.394], [0.143, 3.899, 10.394], [0.141, 0.031, 10.386], [3.775, 7.803, 10.388], [3.823, 11.736, 10.463], [0.092, 7.858, 10.465], [0.729, 1.948, 11.717], [3.188, 5.884, 11.718], [3.332, 1.992, 11.785], [0.584, 5.838, 11.786], [3.294, 9.7, 11.777], [0.617, 9.896, 11.778], [7.017, 8.18, 13.509], [4.737, 11.388, 13.518], [4.776, 5.147, 13.7], [6.979, 2.672, 13.697], [1.957, 3.903, 14.363], [4.329, 2.342, 14.178], [7.347, 10.989, 14.153], [7.428, 5.469, 14.18], [4.411, 8.571, 14.155], [1.723, 0.993, 14.248], [2.188, 6.814, 14.245], [1.961, 9.786, 14.236], [0.436, 8.241, 16.028], [3.476, 11.328, 16.04], [0.546, 2.488, 16.329], [3.375, 5.32, 16.327], [6.047, 0.917, 15.973], [5.715, 6.89, 15.981], [5.874, 9.784, 16.195], [5.882, 3.904, 16.142], [3.284, 2.298, 16.687], [0.639, 5.513, 16.687], [0.796, 11.103, 16.672], [3.115, 8.455, 16.67], [7.174, 8.182, 18.541], [7.011, 2.427, 18.641], [4.456, 8.313, 19.032], [4.37, 2.498, 19.169], [7.391, 5.308, 19.166], [7.311, 11.254, 19.04], [4.748, 5.372, 18.642], [4.596, 11.395, 18.545], [1.965, 9.785, 19.263], [1.959, 3.902, 18.926], [2.045, 6.834, 19.11], [1.877, 0.971, 19.103], [0.52, 8.309, 21.114], [0.452, 2.504, 21.035], [3.469, 5.301, 21.039], [3.404, 11.261, 21.114], [3.226, 8.208, 21.641], [3.092, 2.411, 21.566], [5.881, 3.903, 21.277], [5.882, 9.784, 20.904], [0.828, 5.392, 21.565], [0.7, 11.361, 21.641], [5.937, 6.839, 21.088], [5.827, 0.967, 21.098]]}}, {"contact_face": "(101)", "contact_strains_percent": [4.5, -4.6], "area_angstrom2": 92.2, "formula": "Au25Ge53Mg54Si48", "electron_barrier_eV": 0.58, "hole_barrier_eV": 0.46, "interface_energy_J_per_m2": 0.75, "rough_electron_barriers_at_the_semiconductors_upper_and_lower_faces_from_the_field_in_its_middle_eV": [0.51, 0.64], "k_mesh": [4, 4, 1], "largest_force_eV_per_angstrom": 0.059, "relaxation_settled": true, "thickest_mixed_layer_angstrom": 0.0, "contact_atoms": 79, "contact_atoms_over_3.6_angstrom_from_the_semiconductors": 52, "structure_from_the_learned_potential": {"lattice_angstrom": [[3.921, 7.841, 0.0], [-7.841, 7.841, 0.0], [-0.213, 0.875, 39.758]], "species": ["Mg", "Mg", "Au", "Au", "Mg", "Mg", "Mg", "Mg", "Mg", "Mg", "Au", "Au", "Au", "Mg", "Mg", "Mg", "Mg", "Mg", "Au", "Mg", "Ge", "Ge", "Ge", "Ge", "Ge", "Si", "Si", "Si", "Si", "Si", "Si", "Ge", "Ge", "Ge", "Ge", "Ge", "Ge", "Si", "Si", "Si", "Si", "Si", "Si", "Ge", "Ge", "Ge", "Ge", "Ge", "Ge", "Si", "Si", "Si", "Si", "Si", "Si", "Ge", "Ge", "Ge", "Ge", "Ge", "Ge", "Si", "Si", "Si", "Si", "Si", "Si", "Ge", "Ge", "Ge", "Ge", "Ge", "Ge", "Si", "Si", "Si", "Si", "Si", "Si", "Ge", "Ge", "Ge", "Ge", "Ge", "Ge", "Si", "Si", "Si", "Si", "Si", "Si", "Ge", "Ge", "Ge", "Ge", "Ge", "Ge", "Si", "Si", "Si", "Si", "Si", "Si", "Ge", "Ge", "Ge", "Ge", "Ge", "Ge", "Si", "Si", "Si", "Si", "Si", "Si", "Ge", "Ge", "Ge", "Ge", "Ge", "Ge", "Mg", "Mg", "Au", "Mg", "Mg", "Mg", "Au", "Mg", "Au", "Mg", "Mg", "Mg", "Mg", "Au", "Au", "Mg", "Mg", "Mg", "Mg", "Mg", "Mg", "Au", "Au", "Au", "Au", "Mg", "Mg", "Mg", "Mg", "Mg", "Mg", "Au", "Au", "Mg", "Mg", "Mg", "Mg", "Au", "Au", "Mg", "Mg", "Mg", "Mg", "Mg", "Mg", "Au", "Au", "Au", "Au", "Mg", "Mg", "Mg", "Mg", "Mg", "Mg", "Au", "Au", "Mg", "Mg"], "cartesian_positions_angstrom": [[-0.534, 7.568, -14.662], [-2.486, 3.874, -14.346], [-7.154, 7.926, -14.258], [-5.303, 11.93, -14.202], [-1.45, 10.314, -13.881], [-2.699, 13.152, -13.692], [-4.678, 9.423, -13.509], [-3.424, 6.581, -13.459], [2.226, 6.679, -13.418], [-0.062, 2.456, -13.226], [0.987, 9.252, -13.026], [-0.375, 5.404, -13.036], [-0.52, 12.196, -12.173], [-6.458, 7.837, -11.566], [-1.271, 8.008, -11.648], [1.776, 4.058, -11.477], [-2.947, 11.306, -11.278], [-1.843, 4.063, -11.229], [-3.901, 8.901, -10.768], [2.023, 7.989, -10.822], [-4.039, 13.64, -10.559], [0.066, 10.118, -10.498], [-3.962, 6.264, -10.452], [0.036, 2.08, -10.437], [0.001, 6.016, -10.388], [-5.735, 9.723, -9.202], [-2.009, 9.7, -9.202], [-2.046, 13.739, -9.089], [-1.986, 5.922, -9.009], [-1.918, 2.098, -8.97], [1.962, 5.838, -8.963], [-1.981, 11.71, -7.745], [-5.915, 7.848, -7.656], [-5.828, 11.656, -7.653], [-1.953, 7.873, -7.618], [1.96, 7.876, -7.603], [-1.962, 4.002, -7.538], [0.006, 0.01, -6.235], [0.046, 3.915, -6.24], [-0.004, 7.85, -6.233], [-3.976, 3.917, -6.256], [-3.944, 7.846, -6.262], [-3.887, 11.754, -6.259], [0.0, 1.96, -4.852], [0.0, 5.881, -4.852], [0.0, 9.802, -4.852], [-3.921, 5.881, -4.852], [-3.921, 9.802, -4.852], [-3.921, 13.722, -4.852], [-1.96, 13.722, -3.465], [-5.881, 9.802, -3.465], [1.96, 5.881, -3.465], [1.96, 9.802, -3.465], [-1.96, 5.881, -3.465], [-1.96, 9.802, -3.465], [-5.881, 7.841, -2.079], [1.96, 3.921, -2.079], [1.96, 7.841, -2.079], [-1.96, 3.921, -2.079], [-1.96, 7.841, -2.079], [-1.96, 11.762, -2.079], [-3.921, 3.921, -0.693], [-3.921, 7.841, -0.693], [-3.921, 11.762, -0.693], [0.0, 0.0, -0.693], [0.0, 3.921, -0.693], [0.0, 7.841, -0.693], [-3.921, 5.881, 0.693], [-3.921, 9.802, 0.693], [-3.921, 13.722, 0.693], [0.0, 1.96, 0.693], [0.0, 5.881, 0.693], [0.0, 9.802, 0.693], [1.96, 9.802, 2.079], [-1.96, 5.881, 2.079], [-1.96, 9.802, 2.079], [-5.881, 5.881, 2.079], [-5.881, 9.802, 2.079], [1.96, 5.881, 2.079], [-1.96, 3.921, 3.465], [-1.96, 7.841, 3.465], [-1.96, 11.762, 3.465], [-5.881, 7.841, 3.465], [1.96, 3.921, 3.465], [1.96, 7.841, 3.465], [0.0, 0.0, 4.852], [0.0, 3.921, 4.852], [0.0, 7.841, 4.852], [-3.921, 3.921, 4.852], [-3.921, 7.841, 4.852], [-3.921, 11.762, 4.852], [0.01, 1.961, 6.23], [-0.02, 5.883, 6.231], [-0.036, 9.807, 6.251], [-3.938, 5.889, 6.255], [-3.894, 9.789, 6.255], [-3.881, 13.71, 6.24], [1.97, 5.84, 7.556], [-1.971, 2.036, 7.58], [-1.981, 5.98, 7.638], [-5.863, 9.708, 7.618], [-1.951, 13.661, 7.706], [-1.97, 9.797, 7.724], [1.953, 7.853, 8.827], [-2.019, 4.026, 8.968], [-5.863, 11.692, 8.919], [-1.962, 11.72, 9.182], [-1.964, 7.862, 9.18], [-5.826, 7.778, 9.094], [-0.003, 3.98, 10.244], [3.834, 7.834, 10.298], [0.152, 7.873, 10.391], [-4.035, 11.703, 10.492], [-3.85, 3.917, 10.566], [-3.933, 7.762, 10.66], [-0.393, 2.031, 11.565], [0.834, 9.777, 11.791], [0.595, 5.854, 11.628], [-4.626, 13.781, 11.725], [-4.24, 9.79, 12.072], [-3.987, 5.736, 12.177], [-2.78, 12.109, 13.077], [-6.113, 7.59, 12.659], [-2.212, 9.497, 13.655], [-1.27, 4.549, 13.247], [-0.057, 7.758, 13.524], [1.665, 4.978, 14.067], [-6.483, 10.14, 13.61], [-1.116, 1.194, 13.99], [-3.989, 14.31, 14.316], [-2.83, 6.977, 14.353], [-0.043, 10.943, 14.132], [-4.315, 9.768, 15.326], [-5.423, 5.812, 15.215], [-0.508, 5.946, 15.587], [1.421, 9.924, 16.137], [0.024, 3.275, 15.908], [1.877, 7.271, 16.206], [-6.759, 8.218, 16.198], [-4.119, 12.534, 16.508], [-2.837, 4.754, 16.548], [-1.128, 8.592, 16.249], [-1.672, 11.253, 16.373], [-3.994, 7.442, 16.837], [-5.834, 10.595, 17.769], [-4.129, 14.576, 18.259], [-0.896, 1.544, 18.324], [0.844, 5.248, 18.084], [-5.476, 5.452, 18.37], [-3.205, 9.726, 18.365], [-0.026, 10.543, 18.531], [-1.904, 6.727, 18.499], [-1.51, 4.077, 19.076], [0.598, 7.902, 18.804], [-4.36, 12.251, 19.624], [-5.989, 8.31, 19.232], [0.809, 3.15, 20.342], [2.486, 7.149, 20.632], [-1.934, 11.336, 20.433], [-3.728, 7.451, 20.369], [-3.446, 4.834, 20.807], [-1.264, 8.731, 20.71], [-2.018, 2.15, 21.173], [-0.315, 5.846, 21.036], [-6.18, 6.069, 21.51], [-4.194, 9.878, 21.613], [-5.613, 12.674, 22.016], [-7.212, 8.68, 21.707], [-1.752, 4.275, 22.898], [0.508, 8.085, 22.682], [-0.76, 10.738, 22.934], [-2.69, 6.968, 22.956], [-4.69, 14.892, 23.558], [-6.89, 10.777, 23.535], [-3.593, 12.014, 23.706], [-5.469, 8.075, 23.768], [-5.002, 5.45, 24.044], [-3.128, 9.409, 24.27], [0.192, 5.771, 24.11], [-1.909, 1.949, 24.298]]}, "structure_relaxed_in_r2scan": {"lattice_angstrom": [[3.921, 7.841, 0.0], [-7.841, 7.841, 0.0], [-0.228, 0.897, 39.76]], "species": ["Mg", "Mg", "Au", "Au", "Mg", "Mg", "Mg", "Mg", "Mg", "Mg", "Au", "Au", "Au", "Mg", "Mg", "Mg", "Mg", "Mg", "Au", "Mg", "Ge", "Ge", "Ge", "Ge", "Ge", "Si", "Si", "Si", "Si", "Si", "Si", "Ge", "Ge", "Ge", "Ge", "Ge", "Ge", "Si", "Si", "Si", "Si", "Si", "Si", "Ge", "Ge", "Ge", "Ge", "Ge", "Ge", "Si", "Si", "Si", "Si", "Si", "Si", "Ge", "Ge", "Ge", "Ge", "Ge", "Ge", "Si", "Si", "Si", "Si", "Si", "Si", "Ge", "Ge", "Ge", "Ge", "Ge", "Ge", "Si", "Si", "Si", "Si", "Si", "Si", "Ge", "Ge", "Ge", "Ge", "Ge", "Ge", "Si", "Si", "Si", "Si", "Si", "Si", "Ge", "Ge", "Ge", "Ge", "Ge", "Ge", "Si", "Si", "Si", "Si", "Si", "Si", "Ge", "Ge", "Ge", "Ge", "Ge", "Ge", "Si", "Si", "Si", "Si", "Si", "Si", "Ge", "Ge", "Ge", "Ge", "Ge", "Ge", "Mg", "Mg", "Au", "Mg", "Mg", "Mg", "Au", "Mg", "Au", "Mg", "Mg", "Mg", "Mg", "Au", "Au", "Mg", "Mg", "Mg", "Mg", "Mg", "Mg", "Au", "Au", "Au", "Au", "Mg", "Mg", "Mg", "Mg", "Mg", "Mg", "Au", "Au", "Mg", "Mg", "Mg", "Mg", "Au", "Au", "Mg", "Mg", "Mg", "Mg", "Mg", "Mg", "Au", "Au", "Au", "Au", "Mg", "Mg", "Mg", "Mg", "Mg", "Mg", "Au", "Au", "Mg", "Mg"], "cartesian_positions_angstrom": [[-0.536, 7.575, -14.653], [-2.486, 3.892, -14.348], [-7.131, 7.917, -14.273], [-5.273, 11.917, -14.22], [-1.466, 10.327, -13.878], [-2.642, 13.156, -13.72], [-4.682, 9.408, -13.515], [-3.438, 6.59, -13.41], [2.241, 6.669, -13.433], [-0.081, 2.424, -13.222], [0.972, 9.277, -13.038], [-0.401, 5.416, -13.046], [-0.55, 12.191, -12.123], [-6.446, 7.839, -11.581], [-1.283, 8.033, -11.648], [1.752, 4.089, -11.525], [-3.01, 11.309, -11.3], [-1.847, 4.08, -11.228], [-3.914, 8.891, -10.768], [2.026, 8.016, -10.838], [-4.076, 13.654, -10.54], [0.08, 10.127, -10.469], [-3.956, 6.247, -10.422], [0.06, 2.102, -10.413], [-0.014, 6.086, -10.357], [-5.734, 9.701, -9.177], [-1.995, 9.694, -9.203], [-2.039, 13.731, -9.062], [-2.001, 5.907, -8.968], [-1.904, 2.1, -8.946], [1.94, 5.839, -8.931], [-1.977, 11.695, -7.739], [-5.914, 7.842, -7.636], [-5.824, 11.647, -7.656], [-1.954, 7.878, -7.613], [1.962, 7.874, -7.599], [-1.962, 3.995, -7.52], [0.004, 0.007, -6.224], [0.052, 3.91, -6.236], [-0.004, 7.853, -6.23], [-3.971, 3.915, -6.249], [-3.94, 7.844, -6.252], [-3.891, 11.751, -6.256], [0.0, 1.96, -4.852], [0.0, 5.881, -4.852], [0.0, 9.802, -4.852], [-3.921, 5.881, -4.852], [-3.921, 9.802, -4.852], [-3.921, 13.722, -4.852], [-1.96, 13.722, -3.465], [-5.881, 9.802, -3.465], [1.96, 5.881, -3.465], [1.96, 9.802, -3.465], [-1.96, 5.881, -3.465], [-1.96, 9.802, -3.465], [-5.881, 7.841, -2.079], [1.96, 3.921, -2.079], [1.96, 7.841, -2.079], [-1.96, 3.921, -2.079], [-1.96, 7.841, -2.079], [-1.96, 11.762, -2.079], [-3.921, 3.921, -0.693], [-3.921, 7.841, -0.693], [-3.921, 11.762, -0.693], [0.0, 0.0, -0.693], [0.0, 3.921, -0.693], [0.0, 7.841, -0.693], [-3.921, 5.881, 0.693], [-3.921, 9.802, 0.693], [-3.921, 13.722, 0.693], [0.0, 1.96, 0.693], [0.0, 5.881, 0.693], [0.0, 9.802, 0.693], [1.96, 9.802, 2.079], [-1.96, 5.881, 2.079], [-1.96, 9.802, 2.079], [-5.881, 5.881, 2.079], [-5.881, 9.802, 2.079], [1.96, 5.881, 2.079], [-1.96, 3.921, 3.465], [-1.96, 7.841, 3.465], [-1.96, 11.762, 3.465], [-5.881, 7.841, 3.465], [1.96, 3.921, 3.465], [1.96, 7.841, 3.465], [0.0, 0.0, 4.852], [0.0, 3.921, 4.852], [0.0, 7.841, 4.852], [-3.921, 3.921, 4.852], [-3.921, 7.841, 4.852], [-3.921, 11.762, 4.852], [0.006, 1.962, 6.229], [-0.02, 5.882, 6.228], [-0.037, 9.808, 6.247], [-3.938, 5.888, 6.255], [-3.896, 9.789, 6.254], [-3.883, 13.709, 6.239], [1.969, 5.838, 7.554], [-1.974, 2.032, 7.577], [-1.974, 5.965, 7.634], [-5.868, 9.719, 7.609], [-1.955, 13.66, 7.701], [-1.968, 9.798, 7.715], [1.951, 7.851, 8.827], [-2.026, 4.015, 8.972], [-5.861, 11.696, 8.924], [-1.965, 11.716, 9.181], [-1.958, 7.861, 9.156], [-5.825, 7.784, 9.071], [-0.005, 3.968, 10.231], [3.829, 7.836, 10.275], [0.151, 7.872, 10.38], [-4.044, 11.688, 10.495], [-3.853, 3.928, 10.562], [-3.93, 7.778, 10.617], [-0.382, 2.024, 11.555], [0.849, 9.778, 11.786], [0.608, 5.843, 11.604], [-4.634, 13.787, 11.722], [-4.221, 9.765, 12.071], [-3.965, 5.772, 12.154], [-2.789, 12.106, 13.111], [-6.125, 7.624, 12.652], [-2.187, 9.496, 13.654], [-1.242, 4.555, 13.266], [-0.045, 7.76, 13.523], [1.661, 4.995, 14.065], [-6.487, 10.141, 13.666], [-1.133, 1.2, 13.989], [-3.993, 14.335, 14.314], [-2.819, 6.979, 14.35], [-0.006, 10.946, 14.132], [-4.284, 9.769, 15.332], [-5.418, 5.82, 15.193], [-0.499, 5.95, 15.605], [1.41, 9.919, 16.164], [0.02, 3.282, 15.92], [1.883, 7.272, 16.199], [-6.743, 8.235, 16.171], [-4.122, 12.547, 16.496], [-2.838, 4.752, 16.542], [-1.122, 8.599, 16.244], [-1.714, 11.25, 16.328], [-3.986, 7.427, 16.823], [-5.84, 10.605, 17.781], [-4.108, 14.575, 18.247], [-0.895, 1.533, 18.323], [0.847, 5.264, 18.082], [-5.501, 5.438, 18.338], [-3.206, 9.738, 18.343], [-0.038, 10.562, 18.51], [-1.917, 6.727, 18.488], [-1.506, 4.072, 19.045], [0.571, 7.912, 18.736], [-4.357, 12.268, 19.622], [-5.972, 8.303, 19.199], [0.804, 3.163, 20.351], [2.446, 7.157, 20.602], [-1.935, 11.337, 20.44], [-3.726, 7.46, 20.386], [-3.448, 4.837, 20.796], [-1.239, 8.732, 20.69], [-2.0, 2.158, 21.19], [-0.322, 5.846, 21.051], [-6.203, 6.082, 21.485], [-4.208, 9.895, 21.591], [-5.625, 12.692, 22.015], [-7.238, 8.683, 21.674], [-1.747, 4.282, 22.904], [0.486, 8.108, 22.704], [-0.74, 10.736, 22.934], [-2.68, 6.972, 22.956], [-4.704, 14.917, 23.538], [-6.925, 10.787, 23.505], [-3.604, 12.022, 23.676], [-5.472, 8.079, 23.741], [-5.006, 5.448, 23.995], [-3.152, 9.42, 24.242], [0.19, 5.785, 24.117], [-1.922, 1.961, 24.309]]}}], "notes_on_the_results": {"notes": ["the search could add or remove atoms at the chemical potentials given, as if from a reservoir, and the interface energy includes what that gained; had the two crystals been their only source, with pure elements left over, the same cells would give 0.73 J/m², or less if those elements reacted in turn", "in cell 2 the thin contact has sheared, changed its structure or lost its order, as most atoms in its middle have left its crystal's sites, and the interface energy includes what that gained"]}, "run_times": ["structure search with the learned potential PET-MAD, 3 runs (144 to 180 atoms): 844 to 917 s each on 16 vCPUs (AMD EPYC).", "r²SCAN relaxation in our DFT code, 3 runs (144 to 180 atoms): 132 to 513 s each on 16 vCPUs (AMD EPYC, Intel Xeon).", "r²SCAN single point in our DFT code (144 atoms): 1,007 s on 16 vCPUs (AMD EPYC).", "r²SCAN single point in our DFT code (180 atoms): 224 s on 16 vCPUs (AMD EPYC).", "r²SCAN single point in our DFT code (180 atoms): 160 s on 60 vCPUs (AMD EPYC)."]}